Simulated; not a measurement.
{"material": "amorphous C₅₁H₄₉ at 2.213 g/cm³", "family": "covalent amorphous films", "design": {"base": "C", "second": "H", "second_percent": 49, "third": null, "third_percent": 0, "fourth": null, "fourth_percent": 0, "packing": 98}, "nominal_atomic_percent": {"C": 51.0, "H": 49.0}, "method": "One cell of this glass, which learned potentials quenched from the melt and DFT then relaxed. One cell's values scatter about the glass's. Springs hindered gas molecules from forming while it was hot, and where there is Si they also hinder any O from bonding to C or H. The density is an input. So fast a quench leaves far more dangling bonds than a real film has, and the composition may really crystallise or unmix. VASP then calculated the cells in r²SCAN+rVV10 at one k-point, without spin. A cell counts as relaxed if no force is over 0.15 eV/Å. A learned potential proposes how the ions follow a strain or a field, and directions in which it slides are pinned. That can leave one cell's modulus a fifth too high. The moduli are Voigt's averages, an upper bound. Neighbours are counted within 0.4 Å of the sum of their covalent radii but not across four-membered rings, and their means are over the atoms other than hydrogen. The mean bond length averages each kind of bond's median, and leaves out bonds to hydrogen. The formation energy is from the elements' crystals and molecules, whose runs had their own cutoff and k-meshes, with no correction. The electrons' responses are plain r²SCAN's. The spectrum is of independent electrons on a finer mesh, with the empty bands raised by HSE06's shift. The index is at 633 nm, from ε∞ in a finite field, with that spectrum's dispersion. A defect's absorption can pull a cell's index below √ε∞.", "check_against_measurements": {"summary": "Against measurements on deposited films, at their measured densities, this method's mean error, and its root-mean-square error in a change, were: Young's modulus 15% high and 31% (9 cases, and 4 with no value); index 31% high and 76% (10 cases, and 7 with no value); dielectric constant κ 4% low and 23% (13 cases, and 1 with no value). Over amorphous materials of all sorts, they were 1% high and 2% for 50 bond lengths, and 1% high and 13% for 53 coordination numbers. The index did no better than predicting no change. No formation energy or thermal conductivity was compared.", "properties": {"Young's modulus": {"bar": "missed, with an error in a change of 31%, against a bar of 22% and 143% for predicting no change", "least_change_taken_as_resolved": "37%"}, "dielectric constant κ": {"bar": "missed, with an error in a change of 23%, against a bar of 15% and 40% for predicting no change", "least_change_taken_as_resolved": "27%"}, "mean bond length": {"bar": "missed, with an error in a change of 2.7% among films, against a bar of 2% and 22% for predicting no change", "least_change_taken_as_resolved": "4%"}, "mean coordination number": {"bar": "missed, with an error in a change of 13% (15% among films), against a bar of 10% and 69% for predicting no change", "least_change_taken_as_resolved": "17%"}}, "failed": {"refractive index": "an error in a change of 76%, against a bar of 3.5% and 18% for predicting no change"}}, "atoms_in_the_cell": {"C": 77, "H": 74}, "density_g_per_cm3": 2.213, "youngs_modulus_gpa": 266.474, "mean_coordination": 3.779, "mean_bond_length_angstrom": 1.501, "formation_energy_ev_per_atom": 0.177, "pressure_gpa": 24.798, "bulk_modulus_gpa": 200.824, "shear_modulus_gpa": 104.185, "hse06_gap_between_levels_at_gamma_ev": 0.495, "failures": ["It gave no response to a field. The electrons didn't reach self-consistency."], "structure_from_the_learned_potential": {"cubic_cell_side_angstrom": 9.085, "positions_angstrom": {"C": [[7.541, 0.462, 0.4], [3.972, 3.856, 6.374], [1.788, 7.689, 1.555], [1.282, 1.234, 8.12], [0.449, 1.178, 1.422], [6.175, 5.138, 2.66], [6.087, 0.663, 0.168], [0.276, 3.41, 9.031], [6.789, 2.965, 8.903], [1.385, 2.24, 1.881], [5.586, 8.832, 2.391], [2.498, 5.712, 5.293], [1.795, 4.628, 4.421], [7.149, 1.854, 5.177], [0.114, 5.587, 1.774], [4.5, 2.54, 0.768], [1.406, 3.362, 6.875], [4.48, 3.759, 1.693], [8.411, 2.257, 4.435], [1.591, 8.456, 6.332], [3.592, 0.919, 5.09], [2.744, 7.014, 4.558], [6.549, 0.763, 2.93], [8.533, 3.676, 4.027], [3.04, 1.558, 6.365], [5.962, 8.789, 5.069], [3.854, 5.221, 5.731], [3.233, 7.522, 1.308], [8.073, 2.792, 0.252], [3.053, 6.478, 8.179], [3.466, 4.52, 2.64], [2.326, 3.234, 4.719], [4.054, 7.2, 7.326], [0.357, 4.553, 4.882], [5.938, 2.081, 0.722], [4.638, 6.219, 6.45], [1.028, 2.632, 8.015], [0.969, 8.114, 0.403], [0.102, 4.792, 8.51], [5.499, 4.838, 1.363], [1.298, 3.505, 1.06], [1.906, 8.23, 4.839], [7.712, 1.07, 6.351], [6.725, 7.272, 6.581], [7.198, 8.028, 5.402], [0.18, 7.997, 6.439], [5.773, 6.427, 3.236], [0.4, 4.188, 6.316], [2.669, 3.026, 6.15], [6.23, 7.483, 2.323], [5.251, 8.757, 0.901], [3.773, 8.76, 0.732], [0.144, 7.195, 8.919], [5.85, 7.303, 0.865], [8.943, 6.518, 2.878], [5.052, 6.058, 0.542], [8.612, 7.641, 7.711], [8.73, 5.853, 0.401], [6.118, 1.025, 4.364], [6.83, 1.944, 2.018], [8.33, 8.924, 5.718], [2.512, 0.364, 4.199], [3.551, 6.309, 0.487], [5.95, 6.163, 6.266], [7.113, 4.399, 7.007], [4.129, 1.503, 7.416], [1.085, 4.647, 1.969], [1.746, 0.801, 6.754], [4.016, 2.638, 8.429], [2.042, 4.654, 2.973], [4.707, 1.626, 4.295], [8.093, 1.638, 1.159], [6.627, 4.995, 5.744], [0.966, 0.479, 0.15], [6.226, 3.716, 7.826], [4.678, 3.797, 7.735], [8.498, 4.598, 7.227]], "H": [[4.15, 0.513, 7.808], [3.126, 2.96, 4.069], [2.841, 5.499, 7.761], [7.28, 7.627, 2.418], [3.947, 1.792, 1.298], [6.161, 6.54, 4.223], [0.184, 7.067, 5.854], [1.111, 5.1, 8.248], [2.162, 7.793, 6.92], [0.707, 6.518, 3.537], [2.394, 1.858, 1.923], [1.524, 2.569, 4.488], [7.641, 5.917, 0.361], [5.99, 4.347, 5.166], [4.67, 8.819, 2.965], [2.249, 3.69, 0.569], [6.715, 7.303, 0.218], [8.791, 0.131, 4.784], [6.914, 2.878, 2.55], [6.931, 0.796, 7.042], [6.667, 2.73, 5.574], [3.78, 7.288, 4.722], [7.235, 5.116, 2.476], [1.126, 2.485, 2.891], [4.984, 3.232, 2.494], [2.102, 6.968, 8.236], [8.822, 7.538, 2.543], [3.67, 8.043, 6.776], [3.307, 0.473, 1.289], [6.284, 4.389, 0.785], [2.994, 5.466, 0.864], [4.705, 6.486, 3.359], [0.13, 2.052, 5.124], [5.384, 5.823, 8.625], [0.4, 0.421, 2.199], [5.529, 9.041, 6.026], [5.877, 0.631, 8.203], [4.382, 4.665, 8.285], [2.968, 2.887, 8.469], [5.244, 8.151, 4.589], [3.379, 8.864, 8.825], [7.45, 5.326, 5.15], [4.809, 7.626, 7.969], [7.558, 4.099, 4.017], [4.384, 1.605, 3.257], [1.72, 1.054, 3.965], [7.507, 0.242, 3.013], [4.396, 5.137, 4.794], [3.725, 5.552, 2.456], [3.955, 4.367, 3.585], [5.079, 1.644, 6.899], [9.05, 5.559, 4.878], [5.978, 4.328, 3.354], [4.66, 3.31, 5.753], [8.094, 0.536, 8.575], [8.59, 1.605, 3.593], [2.959, 0.102, 3.246], [0.957, 8.073, 4.343], [8.843, 3.735, 3.002], [8.385, 1.724, 6.899], [7.785, 6.828, 7.282], [1.487, 6.708, 1.83], [4.016, 0.016, 5.486], [6.288, 7.93, 7.309], [7.524, 7.35, 4.631], [7.935, 8.422, 7.951], [1.025, 1.299, 6.108], [4.813, 2.677, 4.501], [7.803, 8.629, 0.901], [1.646, 8.354, 2.392], [1.847, 5.877, 6.148], [8.083, 6.255, 3.469], [2.663, 6.812, 3.501], [3.691, 7.394, 2.28]]}}, "structure_relaxed_by_dft": {"cubic_cell_side_angstrom": 9.085, "positions_angstrom": {"C": [[7.537, 0.474, 0.404], [3.986, 3.855, 6.353], [1.787, 7.683, 1.586], [1.303, 1.235, 8.128], [0.443, 1.187, 1.439], [6.187, 5.129, 2.658], [6.087, 0.667, 0.169], [0.267, 3.414, 9.008], [6.803, 2.981, 8.917], [1.373, 2.266, 1.889], [5.604, 8.824, 2.389], [2.484, 5.716, 5.287], [1.793, 4.617, 4.419], [7.154, 1.842, 5.182], [0.054, 5.562, 1.781], [4.505, 2.538, 0.761], [1.451, 3.394, 6.907], [4.495, 3.753, 1.695], [8.411, 2.239, 4.43], [1.591, 8.456, 6.321], [3.587, 0.928, 5.07], [2.731, 7.022, 4.546], [6.567, 0.757, 2.937], [8.518, 3.665, 4.028], [3.056, 1.557, 6.356], [5.957, 8.791, 5.07], [3.847, 5.232, 5.723], [3.23, 7.503, 1.318], [8.076, 2.798, 0.251], [3.039, 6.462, 8.181], [3.487, 4.51, 2.647], [2.31, 3.228, 4.726], [4.034, 7.213, 7.344], [0.349, 4.528, 4.876], [5.942, 2.083, 0.722], [4.623, 6.237, 6.453], [1.057, 2.652, 8.02], [0.956, 8.101, 0.439], [0.094, 4.814, 8.52], [5.504, 4.834, 1.359], [1.322, 3.521, 1.041], [1.893, 8.241, 4.825], [7.717, 1.066, 6.362], [6.71, 7.294, 6.611], [7.189, 8.026, 5.411], [0.182, 7.992, 6.44], [5.785, 6.42, 3.235], [0.393, 4.187, 6.336], [2.685, 3.027, 6.148], [6.237, 7.471, 2.309], [5.249, 8.754, 0.905], [3.763, 8.756, 0.754], [0.113, 7.214, 8.957], [5.844, 7.305, 0.853], [8.937, 6.516, 2.901], [5.05, 6.051, 0.532], [8.617, 7.666, 7.73], [8.679, 5.847, 0.414], [6.124, 1.02, 4.363], [6.844, 1.946, 2.029], [8.327, 8.915, 5.724], [2.511, 0.366, 4.176], [3.545, 6.293, 0.489], [5.937, 6.179, 6.297], [7.112, 4.411, 6.989], [4.159, 1.491, 7.394], [1.1, 4.694, 1.934], [1.766, 0.801, 6.753], [4.044, 2.629, 8.413], [2.039, 4.682, 2.953], [4.712, 1.629, 4.27], [8.092, 1.648, 1.17], [6.624, 5.039, 5.736], [0.972, 0.486, 0.151], [6.244, 3.729, 7.805], [4.692, 3.789, 7.716], [8.514, 4.639, 7.219]], "H": [[4.18, 0.501, 7.792], [3.086, 2.932, 4.052], [2.846, 5.485, 7.749], [7.296, 7.581, 2.376], [3.936, 1.792, 1.281], [6.188, 6.544, 4.215], [0.182, 7.049, 5.871], [1.105, 5.139, 8.286], [2.15, 7.771, 6.901], [0.722, 6.473, 3.535], [2.387, 1.891, 1.975], [1.5, 2.561, 4.522], [7.593, 5.915, 0.335], [5.989, 4.407, 5.135], [4.693, 8.812, 2.972], [2.282, 3.665, 0.559], [6.707, 7.317, 0.203], [8.784, 0.119, 4.784], [6.92, 2.889, 2.552], [6.937, 0.799, 7.059], [6.666, 2.725, 5.571], [3.769, 7.304, 4.705], [7.254, 5.102, 2.474], [1.087, 2.536, 2.886], [5.017, 3.217, 2.475], [2.076, 6.937, 8.23], [8.839, 7.547, 2.578], [3.64, 8.058, 6.802], [3.297, 0.459, 1.333], [6.283, 4.396, 0.766], [2.993, 5.451, 0.879], [4.714, 6.473, 3.366], [0.138, 2.027, 5.108], [5.386, 5.818, 8.617], [0.393, 0.428, 2.221], [5.506, 9.036, 6.023], [5.879, 0.624, 8.202], [4.392, 4.655, 8.273], [2.999, 2.872, 8.456], [5.253, 8.14, 4.579], [3.355, 8.879, 8.849], [7.456, 5.39, 5.155], [4.795, 7.636, 7.982], [7.537, 4.08, 4.069], [4.393, 1.578, 3.23], [1.733, 1.063, 3.905], [7.527, 0.235, 3.022], [4.383, 5.182, 4.782], [3.781, 5.534, 2.477], [3.948, 4.294, 3.595], [5.111, 1.633, 6.873], [9.046, 5.537, 4.884], [5.977, 4.323, 3.353], [4.672, 3.318, 5.722], [8.082, 0.554, 8.579], [8.582, 1.598, 3.578], [2.981, 0.072, 3.242], [0.941, 8.085, 4.329], [8.785, 3.745, 2.99], [8.397, 1.716, 6.908], [7.793, 6.857, 7.336], [1.487, 6.718, 1.899], [4.01, 0.014, 5.451], [6.284, 7.962, 7.342], [7.513, 7.352, 4.632], [7.945, 8.457, 7.963], [1.041, 1.293, 6.108], [4.818, 2.689, 4.441], [7.792, 8.64, 0.906], [1.672, 8.379, 2.402], [1.842, 5.886, 6.151], [8.081, 6.266, 3.51], [2.629, 6.794, 3.492], [3.695, 7.361, 2.288]]}}, "run_times": ["melt and quenches on learned NEPs in LAMMPS, and an anneal on PET-MAD-S 1.6, 6 runs (151 atoms): 6,453 to 6,881 s each on 4 vCPUs (Intel Xeon).", "r²SCAN+rVV10 relaxation in VASP, 6 runs (151 atoms): 277 to 3,397 s each on 16 vCPUs (AMD EPYC, Intel Xeon).", "r²SCAN response to a field in VASP, 2 runs (151 atoms): 369 to 1,120 s each on 16 vCPUs (Intel Xeon).", "r²SCAN+rVV10 force constants in VASP, 2 runs (151 atoms): 609 to 807 s each on 16 vCPUs (AMD EPYC).", "r²SCAN+rVV10 elastic constants in VASP, 6 runs (151 atoms): 631 to 2,157 s each on 16 vCPUs (AMD EPYC, Intel Xeon).", "HSE06 levels in VASP, 4 runs (151 atoms): 57 to 772 s each on 16 vCPUs (AMD EPYC, Intel Xeon).", "r²SCAN optical spectrum in VASP, 4 runs (151 atoms): 418 to 931 s each on 16 vCPUs (AMD EPYC, Intel Xeon).", "r²SCAN response to a field in VASP, with no result, 2 runs: 83 to 3,307 s each on 16 vCPUs (AMD EPYC)."]}